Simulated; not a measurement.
{"title": "The resistivity that dilute N adds to Ni3Si", "method": "Plane-wave PAW DFT in our DFT code, at 570 eV with a Fermi–Dirac smearing of 0.1 eV. In a small cell of 64 sites, r²SCAN relaxed each defect from one or more shaken starts with no symmetry, and the lowest end was searched for lower electronic and magnetic states in each functional but LAK, which is run without spin, and only where r²SCAN finds no moment. A moment that gains under 0.01 eV is dropped. That form, and up to two within 0.2 eV of it, were then relaxed with their symmetry held in a large cell of 216 sites at the crystal's own lattice, which chose between them. The resistivity is that of a lone defect in the infinite metal, to all orders in the large cell's self-consistent potential (on 3×3×3 k-points), and is averaged over its equivalent sites and orientations. One at.% is one defect for each 100 of the crystal's atoms. Between the sites, a separate search in that small cell began from the host's own relaxed interstitials, with the guest in the place of a neighbouring host atom. Up to five of its lowest new ends were further starts, and were ranked in the large cell too. One is taken if it's lower by about 0.02 eV or more. PBEsol, RPBE and LAK take the same structure, scaled to their own volume of the crystal. It's the cold, dilute limit, with no phonons, clusters or Kondo effect, and with no spin–orbit coupling unless that is named.", "our tests": "In our r²SCAN tests on about ten symmetric defects in six good metals, a denser mesh or a smearing of 0.04 eV changed the resistivity by at most 2%, and a cell of half the size by at most 4% (or 5% for one very weak scatterer). On 28 impurities' places, about twice as many fresh starts of the same kinds found nothing lower by more than about 0.01 eV, but other kinds of start often did. The functionals' spread is no bound on the error. Every guest between the sites also had a separate search, which began with it in a host atom's place. That found a lower form for about one in twelve, all in compounds, and their records give that form or tell of it. About half of all the guests between the sites also had a wider search in VASP, which led to a form lower than ours for about 4% of them, so some of the rest probably have one too. Where H, B, C, N, O, F, P, S, Cl or Ar stands for a host atom, it was also searched from farther off that site. That found a lower form or pair at about one site in five, as their records say. Other guests had that search only in a few roomy hosts. About 600 of the searched sites also had a wider search in VASP, which led to a still lower form or pair at about 4% of them, so some of the rest probably have one too.", "lab check": "This method passed its lab check on elemental metals. The main method differed from the measured residual resistivities of 67 solutes and vacancies, in 12 elemental metals, by 30% on average, where our limit for passing is 35%. The 6 vacancies were off by a factor of 1.6 on average (5 too high), and the 12 solutes in cobalt by a factor of 1.6 on average (11 too low). The worst was a magnetic solute, too low by a factor of 4.9 in r²SCAN, but within a quarter in three other functionals. The main method differed from 6 less certain values, among them Ru's only two, by a factor of 2.3 on average. We found no measurement for Rh, Ir or a compound.", "host": {"formula": "Ni3Si", "structure": "L12", "space group": "Pm-3m (221)", "a, b and c in r²SCAN, Å": [3.465, 3.465, 3.465]}, "defects": [{"defect": "N between the sites", "the added resistivity in the dilute limit, in µΩ·cm per at.%, as a mean over directions": {"r²SCAN": 44.9, "PBEsol": 53.0, "RPBE": 49.2, "LAK": 38.3}, "the methods' range, as % of their mean": 32, "that resistivity from the small cell, in r²SCAN": {"relaxed": 64.1}, "the relaxed defect, in r²SCAN": {"nearest atoms' distances from it, Å (and those of their sites in the perfect crystal)": ["6 Ni at 1.79 (1.73)"], "largest move of a host atom, Å": 0.13, "swelling of the crystal at a fixed number of sites, Å³, from the stress": 11.1, "Bader charge, e": -1.1, "host atoms' median Bader charges, e": {"Si": 0.47, "Ni": -0.16}}, "search": {"starts": 7, "of which ended in this form": 3, "next lowest ends, in r²SCAN": [{"eV higher, in the small cell": 0.41, "nearest atoms": {"Si": 1, "Ni": 4}, "shortest distance, Å": 1.7}, {"eV higher, in the small cell": 0.88, "nearest atoms": {"Si": 1, "Ni": 3}, "shortest distance, Å": 1.69}]}, "doubts": ["Some of these results are doubtful; see the notes after them."], "notes_on_the_results": {"doubts": ["The small cell's value is 43% higher, so the large one's may not have converged."]}}, {"defect": "N bound to a vacancy on the Si site", "the added resistivity in the dilute limit, in µΩ·cm per at.%, as a mean over directions": {"r²SCAN": 54.8, "PBEsol": 56.9, "RPBE": 59.1, "LAK": 54.1}, "the methods' range, as % of their mean": 9, "that resistivity from the small cell, in r²SCAN": {"relaxed": 58.9, "with the host's atoms left on their sites": 33.9}, "the relaxed defect, in r²SCAN": {"nearest atoms' distances from it, Å (and those of their sites in the perfect crystal)": ["1 Ni at 1.78 (1.51)", "4 Ni at 1.91 (2.14)"], "largest move of a host atom, Å": 0.27, "distance from the site's middle, Å": 0.94, "swelling of the crystal at a fixed number of sites, Å³, from the stress": 2.3, "Bader charge, e": -0.96, "host atoms' median Bader charges, e": {"Si": 0.47, "Ni": -0.16}}, "search": {"starts": 6, "of which ended in this form": 4, "next lowest ends, in r²SCAN": [{"eV higher, in the large cell": 0.02, "nearest atoms": {"Ni": 4}, "shortest distance, Å": 1.81}]}, "doubts": ["Some of these results are doubtful; see the notes after them."], "notes_on_the_results": {"doubts": ["Another form lies within 0.04 eV, and may be the real one."]}}, {"defect": "N bound to a vacancy on the Ni site", "the added resistivity in the dilute limit, in µΩ·cm per at.%, as a mean over directions": {"r²SCAN": 64.6, "PBEsol": 71.3, "RPBE": 68.9, "LAK": 61.7}, "the methods' range, as % of their mean": 14, "that resistivity from the small cell, in r²SCAN": {"relaxed": 93.1, "with the host's atoms left on their sites": 119.0}, "the relaxed defect, in r²SCAN": {"nearest atoms' distances from it, Å (and those of their sites in the perfect crystal)": ["4 Ni at 1.77 (1.74)", "1 Ni at 1.83 (1.86)"], "largest move of a host atom, Å": 0.12, "distance from the site's middle, Å": 1.61, "swelling of the crystal at a fixed number of sites, Å³, from the stress": 5.8, "Bader charge, e": -1.02, "host atoms' median Bader charges, e": {"Si": 0.47, "Ni": -0.16}}, "search": {"starts": 6, "of which ended in this form": 3, "next lowest ends, in r²SCAN": [{"eV higher, in the small cell": 0.64, "nearest atoms": {"Si": 2, "Ni": 3}, "shortest distance, Å": 1.84}, {"eV higher, in the small cell": 1.4, "nearest atoms": {"Si": 2, "Ni": 4}, "shortest distance, Å": 1.8}]}, "doubts": ["Some of these results are doubtful; see the notes after them."], "notes_on_the_results": {"doubts": ["The small cell's value is 44% higher, so the large one's may not have converged."]}}], "where it sits": {"about": "Each place's energy over the lowest one's, in eV, with any host atom that it replaces returned to the crystal. Vibrations are left out, and this doesn't say how much dissolves. The energies depend on the host's chemical potentials, and are given at the two outer bounds, where one of its own point defects costs nothing. A compound that forms a second phase first can stop an eV or more short of either. A functional is left out if those defects lack it, or if in it they would form by themselves. A place that is lowest at both bounds is lowest at any composition, and otherwise these don't settle it. The host's own defects that set the bounds are from separate runs, with a smearing of 0.03 or 0.1 eV.", "at the bound that is rich in Ni": {"between the sites": {"r²SCAN": 0.0, "PBEsol": 0.0, "RPBE": 0.0}, "bound to a vacancy on the Si site": {"r²SCAN": 0.29, "PBEsol": 0.23, "RPBE": 0.04}, "bound to a vacancy on the Ni site": {"r²SCAN": 0.84, "PBEsol": 1.04, "RPBE": 0.8}}, "at the bound that is rich in Si": {"between the sites": {"r²SCAN": 0.0, "PBEsol": 0.0, "RPBE": 0.0}, "bound to a vacancy on the Si site": {"r²SCAN": 1.8, "PBEsol": 2.04, "RPBE": 1.66}, "bound to a vacancy on the Ni site": {"r²SCAN": 0.34, "PBEsol": 0.44, "RPBE": 0.26}}, "halfway between those": {"between the sites": {"r²SCAN": 0.0, "PBEsol": 0.0, "RPBE": 0.0}, "bound to a vacancy on the Si site": {"r²SCAN": 1.04, "PBEsol": 1.13, "RPBE": 0.85}, "bound to a vacancy on the Ni site": {"r²SCAN": 0.59, "PBEsol": 0.74, "RPBE": 0.53}}}, "series": ["The resistivity of N between the sites in conductors for wiring", "The resistivity of foreign atoms between the sites of Ni3Si", "The resistivity of N in place of an atom in conductors for wiring", "The resistivity of foreign atoms on the Si site of Ni3Si", "The resistivity of foreign atoms on the Ni site of Ni3Si"], "structures, in r²SCAN": {"crystal": {"primitive vectors, Å": [[3.4647, 0.0, 0.0], [0.0, 3.4647, 0.0], [0.0, 0.0, 3.4647]], "atoms, Å": ["Si 0 0 0", "Ni 0 1.7323 1.7323", "Ni 1.7323 1.7323 0", "Ni 1.7323 0 1.7323"], "supercell, in primitive vectors": [[3, 0, 3], [0, 3, 3], [-3, 0, 3]]}, "N between the sites": {"place in the crystal, Å": [1.732, 1.732, 1.732], "nearest atoms, from there": ["N 0 0 0", "Ni 1.795 0 0", "Ni -1.795 0 0", "Ni 0 0 -1.795", "Ni 0 -1.795 0", "Ni 0 0 1.795", "Ni 0 1.795 0", "Si 1.806 -1.806 -1.806", "Si 1.806 1.806 -1.806", "Si 1.806 1.806 1.806", "Si -1.806 -1.806 -1.806", "Si -1.806 -1.806 1.806", "Si -1.806 1.806 1.806", "Si -1.806 1.806 -1.806", "Si 1.806 -1.806 1.806"]}, "N bound to a vacancy on the Si site": {"place in the crystal, Å": [0.0, 0.0, 0.0], "nearest atoms, from there": ["N 0 0.663 0.663", "Ni 1.479 1.655 -0.038", "Ni 1.479 -0.038 1.655", "Ni -1.479 1.655 -0.038", "Ni -1.479 -0.038 1.655", "Ni 0 -1.764 -1.764", "Ni -1.754 -1.79 -0.026", "Ni 1.754 -0.026 -1.79", "Ni 1.754 -1.79 -0.026", "Ni -1.754 -0.026 -1.79", "Ni 0 1.749 -1.929", "Ni 0 -1.929 1.749", "Ni 0 1.924 1.924", "Si 3.41 -0.027 -0.027", "Si -3.41 -0.027 -0.027", "Si 0 -0.025 -3.451", "Si 0 -3.451 -0.025", "Si 0 -0.026 3.571", "Si 0 3.571 -0.026", "Ni 3.394 1.647 1.647", "Ni -3.394 1.647 1.647", "Ni 3.426 1.737 -1.646", "Ni -3.426 -1.646 1.737", "Ni 3.426 -1.646 1.737", "Ni -3.426 1.737 -1.646"]}, "N bound to a vacancy on the Ni site": {"place in the crystal, Å": [0.0, 1.732, 1.732], "nearest atoms, from there": ["N 1.607 0 0", "Ni -1.651 0 1.717", "Ni -1.651 0 -1.717", "Ni -1.651 -1.717 0", "Ni -1.651 1.717 0", "Ni 1.651 0 -1.774", "Ni 1.651 -1.774 0", "Ni 1.651 0 1.774", "Ni 1.651 1.774 0", "Si -0.07 -1.802 -1.802", "Si -0.07 -1.802 1.802", "Si -0.07 1.802 1.802", "Si -0.07 1.802 -1.802", "Ni -3.411 0 0", "Ni 3.437 0 0", "Ni -0.012 0 3.499", "Ni -0.012 0 -3.499", "Ni -0.012 3.499 0", "Ni -0.012 -3.499 0", "Si -3.45 -1.723 1.723", "Si -3.45 -1.723 -1.723", "Si -3.45 1.723 -1.723", "Si -3.45 1.723 1.723"]}}, "run_times": ["r²SCAN relaxation of the perfect crystal in our DFT code (4 atoms): 9 s on 8 vCPUs (AMD EPYC).", "r²SCAN relaxations from several starts, without symmetry, in our DFT code, 4 runs (64 to 65 atoms): 340 to 2,384 s each on 16 vCPUs (AMD EPYC, Intel Xeon).", "r²SCAN relaxation in our DFT code, 5 runs (216 to 217 atoms): 205 to 1,224 s each on 16 vCPUs (AMD EPYC, AMD EPYC 9755, Intel Xeon).", "r²SCAN search for lower electronic states in our DFT code, 3 runs (64 to 65 atoms): 459 to 950 s each on 16 vCPUs (Intel Xeon, Intel Xeon 6975P-C, Intel Xeon Platinum 8375C).", "PBEsol stresses of the perfect crystal, for its volume, in our DFT code (4 atoms): 13 s on 8 vCPUs (AMD EPYC).", "PBEsol search for lower electronic states in our DFT code, 3 runs (64 to 65 atoms): 252 to 373 s each on 16 vCPUs (Intel Xeon).", "RPBE stresses of the perfect crystal, for its volume, in our DFT code (4 atoms): 14 s on 8 vCPUs (AMD EPYC).", "RPBE search for lower electronic states in our DFT code, 3 runs (64 to 65 atoms): 180 to 372 s each on 16 vCPUs (AMD EPYC 9755, Intel Xeon).", "r²SCAN residual resistivity in our DFT code, 8 runs (64 to 217 atoms): 52 to 881 s each on 16 vCPUs (AMD EPYC, Intel Xeon, Intel Xeon 6975P-C).", "PBEsol residual resistivity in our DFT code, 3 runs (216 to 217 atoms): 147 to 665 s each on 16 vCPUs (AMD EPYC, AMD EPYC 9755, Intel Xeon 6975P-C).", "RPBE residual resistivity in our DFT code, 3 runs (216 to 217 atoms): 381 to 902 s each on 16 vCPUs (Intel Xeon, Intel Xeon 6975P-C).", "LAK stresses of the perfect crystal, for its volume, in our DFT code (4 atoms): 16 s on 8 vCPUs (AMD EPYC).", "LAK residual resistivity in our DFT code, 3 runs (216 to 217 atoms): 331 to 510 s each on 16 vCPUs (AMD EPYC, Intel Xeon 6975P-C).", "r²SCAN single point on the perfect supercell in our DFT code, 2 runs (64 to 216 atoms): 11 to 41 s each on 16 vCPUs (AMD EPYC, Intel Xeon).", "PBEsol single point on the perfect supercell in our DFT code (216 atoms): 33 s on 16 vCPUs (Intel Xeon 6975P-C).", "RPBE single point on the perfect supercell in our DFT code (216 atoms): 21 s on 16 vCPUs (AMD EPYC).", "r²SCAN stresses of the perfect crystal, for its volume, in our DFT code (4 atoms): 14 s on 8 vCPUs (Intel Xeon)."]}